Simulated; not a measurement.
{"formula": "Cr2AlB6", "space_group": "P6/mmm", "property": "magnetic ground state among collinear orders", "method": {"name": "r²SCAN", "program": "dft", "known_error": "On metals of V to Ni other than oxides and halides in our tests, it told rightly whether a magnet has a net moment or is an antiferromagnet in 82 of 96, made strong magnets' net moments 14% too large on average, and gave moments to 13 of 22 that have no magnetic order. Its competing phases and elements may have used any of our builds. Put on one zero, their energies agreed within 0.13 meV per atom in nine of ten, but about one magnetic run in fifty ended in another state."}, "notes": ["The moments are spins alone, and a site's is that within a sphere whose radius is about 0.4 of its atom's shortest bond.", "The polarisation is averaged over about 0.1 eV.", "Moments that are too large can reverse the polarisation's sign, as they do in iron.", "r²SCAN puts the magnetic metals Cr, Fe and Co too low in energy beside many of their compounds, so one that has been made can seem unstable, most of all where that element is among its competing phases.", "In our tests r²SCAN made most magnetic metals' net moments too large, a few by over half. A weak moment can be several times too large, and even a large one may not be real."], "caution": "Some of these results are doubtful; see the notes after them.", "values": {"magnetic_order": "ferromagnetic", "kind_of_order_is_decided_in_this_method": true, "net_moment_μB_per_formula_unit": 3.5, "magnetisation_T": 0.57, "site_moments_μB": {"Cr": 1.79}, "spin_polarisation_at_fermi_level_percent": 24, "list_of_orders": [{"order": "parallel spins", "energy_meV_per_magnetic_atom": 0}, {"order": "spins opposed in none of the Cr–Cr pairs at 2.97 Å and half at 3.11 Å", "energy_meV_per_magnetic_atom": 33}, {"order": "spins opposed in none of the Cr–Cr pairs at 2.97 Å and all at 3.11 Å", "energy_meV_per_magnetic_atom": 38}, {"order": "spins opposed in 2/3 of the Cr–Cr pairs at 2.97 Å and none at 3.11 Å", "energy_meV_per_magnetic_atom": 50}, {"order": "spins opposed in all of the Cr–Cr pairs at 2.97 Å and none at 3.11 Å", "energy_meV_per_magnetic_atom": 107}]}, "structure": {"cell": {"a": 5.137, "c": 3.108}, "sites": [["Cr", "2c", "1/3", "2/3", 0], ["Al", "1a", 0, 0, 0], ["B", "6k", 0.3343, 0, 0.5]], "relaxed_in": "r²SCAN", "starting_structure": "a calculated one from the Alexandria database"}, "ground_state": {"method": "r²SCAN", "program": "dft", "energy_above_hull_meV_per_atom": 24}, "notes_on_the_results": {"notes": ["By their coarse meshes of k-points, the list's energies can be several meV off.", "This is the lowest state found from 15 collinear starts. The list's distances and energies, per Cr, are from rougher runs with fewer k-points, on the structure relaxed from parallel spins. With the two compared states relaxed and with the full k-points, the best other state (spins opposed in none of the pairs at 2.97 Å and all at 3.11 Å) lies 26 meV per Cr higher. The list leaves out further states, from +51 up."]}}